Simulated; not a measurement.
{"formula": "Sr3Pt8In", "space_group": "R3m", "property": "relaxed structure and formation energy", "method": {"name": "r²SCAN", "program": "our DFT code", "known_error": "On alloys and other crystals with few anions or none in our tests, it missed measured formation enthalpies by 0.05 eV per atom and volumes by 1.5% on average. Its competing phases and elements may have used any of our builds. Put on one zero, their energies agreed within 0.13 meV per atom in nine of ten, but about one magnetic run in fifty ended in another state."}, "notes": ["A learned potential took the relaxation's first steps, and DFT finished it. No distortion of lower symmetry was looked for, except any that an order of spins or orbitals brings, so the crystal may be unstable against one.", "The values with spin–orbit coupling rest on a further run, with no atom moved. All the others leave it out. In our tests on six compounds, our DFT code and VASP differed by 0.01 eV per atom on average in the coupling's effect on the formation energy.", "The hull is built from a list of measured and predicted phases of these elements, in the same method. Most of those were relaxed by a learned potential and then loosely by DFT, which in a few left the potential's cell as it was.", "In our tests the cohesive energies of 22 transition metals missed by 0.4 eV per atom on average, and a compound carries its elements' errors in proportion.", "The states at the Fermi level are averaged over about 0.1 eV.", "A label such as Sr1 counts that element's sites, in the structure's order.", "The formation energy is relative to fcc Sr (ferromagnetic in r²SCAN, unlike the real metal; the moments lower that metal by about 8 meV per Sr atom), fcc Pt and tetragonal In.", "Our list of phases has no other structure of this formula, so none was compared."], "structure": {"cell": {"a": 5.486, "c": 26.803}, "sites": [["Sr", "3a", 0, 0, 0], ["Sr", "3a", 0, 0, 0.1272], ["Sr", "3a", 0, 0, 0.5049], ["Pt", "3a", 0, 0, 0.314], ["Pt", "3a", 0, 0, 0.8145], ["Pt", "9b", 0.1661, 0.8339, 0.899], ["Pt", "9b", 0.1682, 0.8318, 0.3966], ["In", "3a", 0, 0, 0.6284]], "relaxed_in": "r²SCAN", "before_relaxation": {"source": "a calculated one from the Alexandria database", "space_group": "R3m", "cell": {"a": 5.535, "c": 26.964}, "sites": [["Sr", "3a", 0, 0, 0], ["Sr", "3a", 0, 0, 0.1269], ["Sr", "3a", 0, 0, 0.5048], ["Pt", "3a", 0, 0, 0.314], ["Pt", "3a", 0, 0, 0.8145], ["Pt", "9b", 0.1662, 0.8338, 0.8989], ["Pt", "9b", 0.1682, 0.8318, 0.3965], ["In", "3a", 0, 0, 0.6277]]}}, "values": {"formation_energy_eV_per_atom": -0.83, "energy_above_hull_meV_per_atom": 13, "cohesive_energy_eV_per_atom": 5.27, "band_gap_eV": 0.0, "states_at_fermi_level_per_eV_per_atom": 0.37, "unenhanced_sommerfeld_coefficient_mJ_per_K2_per_mol_of_atoms": 0.87, "density_g_per_cm3": 13.82, "volume_Å3_per_atom": 19.4, "magnetic_order": "none", "formation_energy_with_spin_orbit_eV_per_atom": -0.792, "band_gap_with_spin_orbit_eV": 0.0, "states_at_fermi_level_with_spin_orbit_per_eV_per_atom": 0.39, "dimensions_of_bonding": 3, "is_polar": true, "nearest_neighbours_Å": {"Pt–Pt": 2.7, "Sr–Pt": 3.13, "Pt–In": 3.14}, "neighbours": {"Sr1": "12 Pt (3 at 3.13, 3 at 3.21 and 6 at 3.22 Å), 3 In at 3.33 Å and 1 Sr at 3.41 Å", "Sr2": "12 Pt (3 at 3.22 and 9 at 3.23 Å) and 4 Sr (3 at 3.38 and 1 at 3.41 Å)", "Sr3": "12 Pt (6 at 3.19, 3 at 3.23 and 3 at 3.31 Å), 1 In at 3.31 Å and 3 Sr at 3.38 Å", "Pt1": "6 Pt (3 at 2.70 and 3 at 2.73 Å), 3 In at 3.21 Å and 3 Sr at 3.21 Å [icosahedron]", "Pt2": "6 Pt at 2.76 Å and 6 Sr (3 at 3.22 and 3 at 3.23 Å) [icosahedron]", "Pt3": "6 Pt at 2.70 to 2.76 Å, 4 Sr (1 at 3.13, 2 at 3.19 and 1 at 3.23 Å) and 2 In at 3.22 Å [icosahedron]", "Pt4": "6 Pt at 2.72 to 2.77 Å, 1 In at 3.14 Å and 5 Sr (2 at 3.22, 2 at 3.23 and 1 at 3.31 Å) [icosahedron]", "In": "12 Pt (3 at 3.14, 3 at 3.21 and 6 at 3.22 Å) and 4 Sr (1 at 3.31 and 3 at 3.33 Å)"}, "lowest_mixture_of_other_formulas": [{"formula": "SrPt2", "space_group": "Fd-3m", "share_of_atoms": 0.625, "formation_energy_eV_per_atom": -0.946, "structure_is_from": "the Materials Project"}, {"formula": "Pt3In2", "space_group": "P6_3/mmc", "share_of_atoms": 0.208, "formation_energy_eV_per_atom": -0.583, "structure_is_from": "the Materials Project"}, {"formula": "SrPt3", "space_group": "R-3m", "share_of_atoms": 0.167, "formation_energy_eV_per_atom": -0.782, "structure_is_from": "OQMD"}], "energy_above_that_mixture_meV_per_atom": 13}, "notes_on_the_results": {"notes": ["The relaxed crystal is itself among the listed phases, one from Alexandria.", "No lower state came from starting with parallel spins."]}, "run_times": {"relaxation_and_ground_state": ["The learned potential PET-MAD, first guess at the structure, which DFT may not use (12 atoms): 14 s on 4 vCPUs (AMD EPYC).", "Our DFT code, r²SCAN single point, 5 runs (12 atoms): from 13 s (49 k-points, spin-polarised) to 31 s (500 k-points) on 4 vCPUs (AMD EPYC), summing to 1.9 min.", "Our DFT code, r²SCAN relaxation (12 atoms, 196 k-points, 5 steps): 14 s on 16 vCPUs (AMD EPYC).", "Our DFT code, r²SCAN single point with band energies (12 atoms, 196 k-points, bands at 98 k-points): 18 s on 16 vCPUs (AMD EPYC).", "Our DFT code, r²SCAN single point with density of states (12 atoms, 108 k-points, 864-point k-mesh for the density of states): 16 s on 16 vCPUs (AMD EPYC).", "Our DFT code, r²SCAN+SOC single point with density of states (12 atoms, 108 k-points, 864-point k-mesh for the density of states): 38 s on 16 vCPUs (AMD EPYC).", "Together these used 31 vCPU-minutes."]}}